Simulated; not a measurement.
{"formula": "ZnTiW(PO4)3", "space_group": "R3c", "property": "band gap", "method": {"name": "HSE06, without phonons or spin–orbit coupling", "program": "dft", "known_error": "In our one test on a magnet of a 4d or 5d metal HSE06's gap was about 2 eV wider than the measured one, and in 44 magnetic insulators of 3d metals it missed by 0.7 eV on average."}, "notes": ["Spin–orbit coupling, which is left out, may change this gap.", "An atomic sphere holds only a third to three quarters of a 4d or 5d ion's spin.", "Coordinates of k are in the reciprocal axes of the conventional cell.", "The remaining notes are on the crystal's structure and ground state.", "The gap in r²SCAN+U may be too narrow, but a U on Mo or W can also open a gap in a crystal that is really a metal.", "The magnetic orders were compared without spin–orbit coupling, which is strong on W, and can change which is lowest.", "r²SCAN+U can choose the wrong magnetic order, or give one to a crystal that really has none."], "caution": "Some of these results are doubtful; see the notes after them.", "values": {"band_gap_eV": 0.52, "gap_type": "direct", "valence_top_at": "zone-boundary point k = (0, 0.5, 1)", "conduction_bottom_at": "zone-boundary point k = (0, 0.5, 1)", "least_direct_gap_eV": 0.52, "band_gap_with_spin_orbit_eV": null, "sizes_of_the_largest_moments_within_atomic_spheres_μB": {"W": 1.33, "Ti": 0.13}}, "structure": {"cell": {"a": 8.681, "c": 20.747}, "sites": [["Zn", "6a", 0, 0, -0.0012], ["Ti", "6a", 0, 0, 0.1443], ["W", "6a", 0, 0, 0.3571], ["P", "18b", 0.0085, 0.3015, 0.2488], ["O", "18b", 0.0017, 0.1907, 0.189], ["O", "18b", 0.0091, 0.1866, 0.9237], ["O", "18b", 0.0217, 0.2151, 0.3092], ["O", "18b", 0.1744, 0.4885, 0.2397]], "relaxed_in": "r²SCAN+U (U = 1.4 eV on Ti and 3 eV on W)", "starting_structure": "a calculated one from the Alexandria database"}, "ground_state": {"method": "r²SCAN+U", "program": "dft", "energy_above_hull_meV_per_atom": 57, "band_gap_eV": 0.52, "band_gap_with_spin_orbit_eV": 0.45, "magnetic_order": "ferromagnetic", "kind_of_order_is_decided_in_this_method": false}, "notes_on_the_results": {"notes": ["Both edges belong to the majority spin.", "HSE06 can hold up moments and open a false gap in a compound of a 4d or 5d metal that is really a metal, as many ruthenates and molybdates are.", "HSE06 with spin–orbit coupling isn't set up here for magnets. The change that the coupling makes in r²SCAN+U would leave a gap of 0.44 eV, but what it does to this partly filled shell there needn't hold in HSE06.", "The remaining notes are on the crystal's structure and ground state.", "Started from a learned potential's guess instead, DFT relaxes the crystal into another form, with space group Cc and 12.58 Å³ per atom, which is 16 meV per atom lower, and which the energy above the hull doesn't count.", "The lowest calculated mixture of competing phases rests on the fitted energy of W, with which that metal's compounds are usually off by 0.1 eV for each of its atoms, and seldom by over 0.3. Alloys and other metal-rich compounds of W are left out in r²SCAN+U, and one of them might lower the mixture.", "The magnetic order is undecided, since the lowest states are too close to rank with confidence.", "The gap depends on the order: in r²SCAN+U and on the same k-points, another state, with opposed spins and no net moment, has a gap that is 0.18 eV wider."]}, "run_times": {"this_property": ["HSE06 single point with band energies (36 atoms, 16 k-points, bands at 2 k-points, spin-polarised): 1.9 min on 16 vCPUs (AMD EPYC).", "PBEsol+U single point (36 atoms, 9 k-points, spin-polarised): 21 s on 4 vCPUs (AMD EPYC).", "HSE06 single point (36 atoms, 16 k-points, spin-polarised): 48 s on 16 vCPUs (AMD EPYC).", "Together these used 44 vCPU-minutes."]}}